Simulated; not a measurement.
{"material": "GaN with Mg on 33.3% of the cation sites and Nb on 16.7% of the cation sites, stress-free", "series": ["GaN with 2n Mg on cation sites and n Nb on cation sites, in a cell of 48 formula units, stress-free: the number n changes", "GaN with 16 X on cation sites and 8 Nb on cation sites, in a cell of 48 formula units, stress-free: the element X changes", "GaN with 16 Mg on cation sites and 8 X on cation sites, in a cell of 48 formula units, stress-free: the element X changes"], "method": "Plane-wave PAW DFT in our DFT code, with static nuclei, in a neutral periodic cell of 48 formula units, Ga24Mg16Nb8N48. Structures were searched with the learned potential PET-MAD, which also proposed the steps, and relaxed on r²SCAN+rVV10's forces at the k-point (¼, ¼, ¼). Values in r²SCAN, PBEsol and LDA are each relaxed again in that functional, on its own lattice, and HSE06's are single points on the r²SCAN+rVV10 structures. Energies, gaps and charges are taken on four k-points that include Γ, after a search for lower electronic states, which also tries spin in the main method, and in the others if the gap is narrow. A gap is between the last filled and the first empty level there, a defect's included. The smooth cutoff is centred at 570 eV, or 510 eV in HSE06. The cell's size and c/a are free, and it keeps its hexagonal or cubic shape. The cations are in one fixed quasi-random arrangement. Coordinations are Hoppe's effective ones, with their weighted bond lengths. The layered structure is the wurtzite's own cell, relaxed with each column's mean buckling held at zero, so it needn't be a minimum. Rock salt and zinc blende have a quasi-random arrangement of their own. Two cells' levels are lined up by the mean electrostatic potential at their N atoms. There is no vibrational, surface or interface energy.", "known_errors": ["The checks against measurements give mean differences, for r²SCAN+rVV10 unless another method is named. Our marks were set beforehand. A value's is in brackets, and changes between compositions or stresses have to be within 50% of their size, with 80% going the right way.", "The lattice constant a, against AlScN and GaScN films: 0.8% off on 13 values (mark 1%); the changes are 31% off; 9 of 9 go the right way. This met our marks.", "The ratio c/a, against AlScN, AlBN, GaScN and ZnMgO films: 0.9% off on 20 values (mark 1.5%); the changes are 33% off; 12 of 12 go the right way. This met our marks.", "The HSE06 gap, against AlScN, AlBN, AlYN and ZnMgO films: 12% off on 13 values (mark 10%); the changes are 39% off; 7 of 8 go the right way. This missed our marks.", "The dopant's share past which rock salt is lower than wurtzite, against where it first appears in films: 33% off on 4 values (mark 25%). This missed our marks. It's 49% against 35 to 40% in AlScN, 37% against 58% in ZnMgO, and 19% against 30% in AlCrN.", "Other dopants weren't checked, nor the effects of vacancies or strain.", "VASP's r²SCAN+rVV10 differs by 1% on 7 energies (of 339 meV per formula unit on average).", "In undoped crystals, on 33 energies (of 350 meV per formula unit on average), the differences from the RPA are 3% for r²SCAN+rVV10, 5% for r²SCAN, 9% for PBEsol, 6% for LDA and 4% for HSE06.", "A doped cell's stress-free phases are searched twice, the second time harder. So a lower form may remain.", "Another quasi-random arrangement of the dopants changed 36 energies between phases by 5% on average, and 27 meV per formula unit at most."], "energy_over_the_wurtzite_phase_meV_per_formula_unit": {"layered hexagonal (held flat)": {"r²SCAN+rVV10": 115.2, "r²SCAN": 128.2, "PBEsol": 101.4, "LDA": 94.6, "HSE06": 126.3, "methods_agree_on_the_sign": "yes"}, "rock salt": {"r²SCAN+rVV10": 225.3, "r²SCAN": 277.3, "PBEsol": 198.5, "LDA": 182.8, "HSE06": 276.4, "methods_agree_on_the_sign": "yes"}, "zinc blende": {"r²SCAN+rVV10": 58.8, "r²SCAN": 58.4, "PBEsol": 52.4, "LDA": 54.7, "HSE06": 62.6, "methods_agree_on_the_sign": "yes"}}, "lowest_of_these": {"r²SCAN+rVV10": "wurtzite", "r²SCAN": "wurtzite", "PBEsol": "wurtzite", "LDA": "wurtzite", "HSE06": "wurtzite"}, "changes": {"from": "GaN, stress-free", "the layered hexagonal (held flat) phase's energy over the wurtzite phase's, in meV per formula unit": {"r²SCAN+rVV10": -375.0, "r²SCAN": -367.2, "PBEsol": -366.7, "LDA": -392.4, "HSE06": -363.4, "methods_agree_on_the_sign": "yes"}, "the rock salt phase's energy over the wurtzite phase's, in meV per formula unit": {"r²SCAN+rVV10": -666.0, "r²SCAN": -669.8, "PBEsol": -662.0, "LDA": -697.8, "HSE06": -678.7, "methods_agree_on_the_sign": "yes"}, "the zinc blende phase's energy over the wurtzite phase's, in meV per formula unit": {"r²SCAN+rVV10": 45.1, "r²SCAN": 44.4, "PBEsol": 40.8, "LDA": 43.9, "HSE06": 43.7, "methods_agree_on_the_sign": "yes"}, "the wurtzite phase's gap, in eV": {"r²SCAN+rVV10": -0.85, "r²SCAN": -0.82, "PBEsol": -0.62, "LDA": -0.91, "HSE06": -0.95, "methods_agree_on_the_sign": "yes"}, "the wurtzite phase's last filled and first empty levels, in eV": {"HSE06": [0.42, -0.54]}}, "phases": {"wurtzite": {"search": "PET-MAD relaxed 51 starts, of which 51 kept this phase, and r²SCAN+rVV10 refined 2.", "r²SCAN+rVV10": {"a_A": 3.3, "c_A": 5.19, "c_over_a": 1.573, "mean_u": 0.3851, "least_and_most_buckling_of_a_column_A": [0.46, 0.73], "volume_per_cation_site_A3": 24.48, "by_element": {"Ga": {"coordination": 3.8, "bond_A": 1.952, "bader_charge_e": 1.64}, "Nb": {"coordination": 3.9, "bond_A": 1.951, "bader_charge_e": 2.35}, "Mg": {"coordination": 3.9, "bond_A": 2.054, "bader_charge_e": 1.7}, "N": {"coordination": 3.8, "bond_A": 1.983, "bader_charge_e": -1.78}}}, "r²SCAN": {"a_A": 3.306, "c_A": 5.209}, "PBEsol": {"a_A": 3.305, "c_A": 5.197}, "LDA": {"a_A": 3.276, "c_A": 5.14}, "gap_eV": {"r²SCAN+rVV10": 1.52, "r²SCAN": 1.54, "PBEsol": 1.27, "LDA": 1.22, "HSE06": 2.31}}, "layered hexagonal (held flat)": {"r²SCAN+rVV10": {"a_A": 3.465, "c_A": 4.443, "c_over_a": 1.282, "mean_u": 0.5, "least_and_most_buckling_of_a_column_A": [0.0, 0.0], "volume_per_cation_site_A3": 23.1, "by_element": {"Ga": {"coordination": 4.3, "bond_A": 2.006, "bader_charge_e": 1.69}, "Nb": {"coordination": 4.5, "bond_A": 2.009, "bader_charge_e": 2.39}, "Mg": {"coordination": 4.5, "bond_A": 2.106, "bader_charge_e": 1.71}, "N": {"coordination": 4.4, "bond_A": 2.038, "bader_charge_e": -1.81}}}, "r²SCAN": {"a_A": 3.471, "c_A": 4.458}, "PBEsol": {"a_A": 3.472, "c_A": 4.443}, "LDA": {"a_A": 3.441, "c_A": 4.402}, "gap_eV": {"r²SCAN+rVV10": 1.49, "r²SCAN": 1.52, "PBEsol": 1.23, "LDA": 1.19, "HSE06": 2.17}, "last_filled_and_first_empty_levels'_shifts_from_the_wurtzite_phase_eV": {"HSE06": [-0.29, -0.43]}}, "rock salt": {"search": "PET-MAD relaxed 51 starts, of which 51 kept this phase, and r²SCAN+rVV10 refined 2.", "r²SCAN+rVV10": {"a_A": 4.301, "volume_per_cation_site_A3": 19.9, "by_element": {"Ga": {"coordination": 5.6, "bond_A": 2.112, "bader_charge_e": 1.71}, "Nb": {"coordination": 5.4, "bond_A": 2.075, "bader_charge_e": 2.45}, "Mg": {"coordination": 5.9, "bond_A": 2.193, "bader_charge_e": 1.72}, "N": {"coordination": 5.6, "bond_A": 2.132, "bader_charge_e": -1.84}}}, "r²SCAN": {"a_A": 4.312}, "PBEsol": {"a_A": 4.307}, "LDA": {"a_A": 4.267}, "gap_eV": {"r²SCAN+rVV10": 1.61, "r²SCAN": 1.67, "PBEsol": 1.31, "LDA": 1.24, "HSE06": 2.27}, "last_filled_and_first_empty_levels'_shifts_from_the_wurtzite_phase_eV": {"HSE06": [-0.4, -0.43]}}, "zinc blende": {"search": "PET-MAD relaxed 51 starts, of which 51 kept this phase, and r²SCAN+rVV10 refined 2.", "r²SCAN+rVV10": {"a_A": 4.618, "volume_per_cation_site_A3": 24.63, "by_element": {"Ga": {"coordination": 3.8, "bond_A": 1.951, "bader_charge_e": 1.62}, "Nb": {"coordination": 3.9, "bond_A": 1.942, "bader_charge_e": 2.31}, "Mg": {"coordination": 3.9, "bond_A": 2.065, "bader_charge_e": 1.69}, "N": {"coordination": 3.8, "bond_A": 1.983, "bader_charge_e": -1.76}}}, "r²SCAN": {"a_A": 4.629}, "PBEsol": {"a_A": 4.625}, "LDA": {"a_A": 4.582}, "gap_eV": {"r²SCAN+rVV10": 0.9, "r²SCAN": 0.95, "PBEsol": 0.72, "LDA": 0.65, "HSE06": 1.59}, "last_filled_and_first_empty_levels'_shifts_from_the_wurtzite_phase_eV": {"HSE06": [0.22, -0.5]}}}, "r²SCAN+rVV10_structure_of_the_wurtzite_phase": {"cell_A": [[9.901, 0.0, 0.0], [0.0, 11.433, 0.0], [0.0, 0.0, 10.38]], "fractional_positions": {"Ga": "0.9869 0.0039 0.9930; 0.1630 0.2532 0.9933; 0.9912 0.0008 0.5025; 0.1687 0.2582 0.4997; 0.9939 0.1731 0.7553; 0.1593 0.4212 0.7606; 0.9989 0.6579 0.2455; 0.9980 0.4878 0.5019; 0.9785 0.6535 0.7593; 0.3355 0.1642 0.2584; 0.5042 0.4178 0.2552; 0.5005 0.2545 0.4993; 0.4982 0.9242 0.2588; 0.5139 0.9148 0.7613; 0.8280 0.2534 0.9850; 0.6641 0.9969 0.5050; 0.8314 0.2548 0.5062; 0.6693 0.1617 0.7589; 0.8298 0.4171 0.7539; 0.6643 0.4966 0.9897; 0.8335 0.9157 0.2540; 0.6741 0.4935 0.5052; 0.8310 0.7486 0.5045; 0.6751 0.6599 0.7605", "Nb": "0.0029 0.1663 0.2469; 0.1609 0.7498 0.4897; 0.1618 0.9216 0.7494; 0.3320 0.1699 0.7449; 0.3349 0.6670 0.2470; 0.3365 0.6648 0.7542; 0.6657 0.1656 0.2461; 0.6735 0.6653 0.2424", "Mg": "0.1634 0.4190 0.2484; 0.9985 0.5009 0.9998; 0.1595 0.7510 0.9970; 0.1690 0.9209 0.2476; 0.3393 0.0031 0.0026; 0.5028 0.2550 0.9947; 0.3389 0.0026 0.4900; 0.5059 0.4187 0.7570; 0.3337 0.4952 0.9956; 0.5084 0.7531 0.9877; 0.3328 0.4910 0.4991; 0.5123 0.7520 0.5016; 0.6689 0.9979 0.9948; 0.8375 0.4216 0.2486; 0.8415 0.7500 0.9927; 0.8280 0.9141 0.7556", "N": "0.9928 0.0055 0.1932; 0.1689 0.2374 0.1869; 0.9991 0.1645 0.4382; 0.1579 0.4131 0.4450; 0.0057 0.0107 0.6893; 0.1613 0.2511 0.6908; 0.9985 0.1693 0.9435; 0.1645 0.4080 0.9416; 0.9998 0.5061 0.1944; 0.1680 0.7448 0.2054; 0.9973 0.6650 0.4452; 0.1533 0.9131 0.4524; 0.9974 0.4951 0.6902; 0.1676 0.7528 0.6832; 0.0051 0.6649 0.9319; 0.1578 0.9283 0.9299; 0.3410 0.0056 0.2026; 0.5009 0.2495 0.2030; 0.3324 0.1786 0.4460; 0.5126 0.4142 0.4421; 0.3288 0.0008 0.6957; 0.5015 0.2417 0.6887; 0.3246 0.1726 0.9250; 0.5051 0.4205 0.9491; 0.3436 0.5062 0.2044; 0.5031 0.7541 0.2002; 0.3295 0.6711 0.4380; 0.5105 0.9189 0.4409; 0.3236 0.5049 0.6995; 0.5044 0.7459 0.7002; 0.3316 0.6698 0.9331; 0.4992 0.9198 0.9376; 0.6689 0.0019 0.2039; 0.8345 0.2432 0.1887; 0.6704 0.1668 0.4374; 0.8337 0.4114 0.4461; 0.6608 0.0043 0.6882; 0.8315 0.2479 0.6917; 0.6724 0.1684 0.9427; 0.8283 0.4125 0.9396; 0.6614 0.5047 0.1923; 0.8386 0.7530 0.2026; 0.6789 0.6582 0.4300; 0.8333 0.9163 0.4442; 0.6751 0.5027 0.6886; 0.8316 0.7434 0.6867; 0.6734 0.6585 0.9454; 0.8401 0.9191 0.9479"}}, "run_times": ["one phase's search with PET-MAD, and its r²SCAN+rVV10 relaxations in our DFT code, 6 runs (96 atoms): 162 to 528 s each on 8 vCPUs (AMD EPYC, Intel Xeon).", "one route's r²SCAN+rVV10 relaxations and elastic bands in our DFT code, with starts and steps from PET-MAD (96 atoms): 1,567 s on 8 vCPUs (Intel Xeon).", "r²SCAN+rVV10 single points in our DFT code, with a search for lower electronic states and Bader charges (96 atoms): 2,580 s on 8 vCPUs (Intel Xeon).", "the phases, bands and saddle relaxed again in r²SCAN, in our DFT code, with steps from PET-MAD (96 atoms): 774 s on 8 vCPUs (Intel Xeon).", "r²SCAN single points in our DFT code, with a search for lower electronic states (96 atoms): 655 s on 8 vCPUs (Intel Xeon).", "the phases, bands and saddle relaxed again in PBEsol, in our DFT code, with steps from PET-MAD (96 atoms): 455 s on 8 vCPUs (Intel Xeon).", "PBEsol single points in our DFT code, with a search for lower electronic states (96 atoms): 166 s on 8 vCPUs (Intel Xeon).", "the phases, bands and saddle relaxed again in LDA, in our DFT code, with steps from PET-MAD (96 atoms): 363 s on 8 vCPUs (Intel Xeon).", "LDA single points in our DFT code, with a search for lower electronic states (96 atoms): 289 s on 8 vCPUs (Intel Xeon).", "HSE06 single points in our DFT code, with a search for lower electronic states (96 atoms): 3,696 s on 16 vCPUs (AMD EPYC)."]}